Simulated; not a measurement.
{"formula": "Ti3Ru4Ge", "space_group": "Pmmm", "property": "optical response and colour of a metal", "method": {"name": "r²SCAN", "program": "dft", "known_error": "In our tests on 21 metals, its reflectance near 633 nm missed the measured one by 4 percentage points in the median, but by 19 to 28 in copper, TiN and AuAl₂, and in an earlier test by 38 in VN."}, "notes": ["The spectrum is that of independent particles, without local fields or spin–orbit coupling. The free electrons' damping isn't calculated, but taken as 0.1 eV. The transitions between bands are smeared by 0.1 eV, and their lifetimes, which would smooth peaks and dips, are left out.", "A reflectance is a flat surface's at normal incidence, and the colour is that of its mirror reflection in daylight. They and ε are means over polarisations. The film is free-standing and has that mean ε, and the sunlight is AM1.5G. The sphere is far smaller than the wavelength, and a value for a range is a mean over photon energy.", "The lowest plasmon is taken as the first energy at which ε₁ rises through zero with an ε₂ under 2, or under 5 if that zero is sharp. The strongest peak of energy loss can lie far higher. Over 8 eV ε₁ often grazes zero, so the plasmon can be many eV wide, and another zero could have counted. Its energy hasn't been tested against measurement."], "structure": {"cell": {"a": 3.072, "b": 4.281, "c": 8.603}, "sites": [["Ti", "1a", 0, 0, 0], ["Ti", "2r", 0, 0.5, 0.2546], ["Ru", "1f", 0.5, 0.5, 0], ["Ru", "1h", 0.5, 0.5, 0.5], ["Ru", "2s", 0.5, 0, 0.2517], ["Ge", "1c", 0, 0, 0.5]], "relaxed_in": "r²SCAN", "starting_structure": "a calculated one from the Alexandria database"}, "values": {"unscreened_plasma_energy_of_free_electrons_eV": 2.42, "least_unscreened_plasma_energy_over_polarisations_eV": 1.97, "polarisation_of_plasmon_and_onset": "along a", "lowest_plasmon_eV": 12.03, "interband_onset_eV": null, "reflectance_percent": {"450 nm": 59, "550 nm": 58, "633 nm": 58, "650 nm": 58}, "permittivity_at_633_nm": {"ε1": 24, "ε2": 35}, "interband_ε2": {"0.5 eV": 3.7, "0.75 eV": 11, "1 eV": 20, "1.25 eV": 18, "1.5 eV": 25, "2 eV": 35, "3 eV": 31, "5 eV": 14}, "colour_CIELAB": {"L*": 81, "a*": 1, "b*": -1, "C*": 1}, "sunlight_absorbed_by_an_opaque_piece_percent": 44, "daylight_through_a_10_nm_film_percent": 11, "width_of_hyperbolic_range_eV": 0.0, "absorption_of_a_small_sphere_in_water_um2_per_um3": {"400 to 700 nm": 6.2, "700 to 1350 nm": 1.8}, "mean_interband_ε2_from_800_to_2500_nm": 16}, "ground_state": {"method": "r²SCAN", "program": "dft", "energy_above_hull_meV_per_atom": 47, "magnetic_order": "none"}, "notes_on_the_results": {"notes": ["The free electrons' plasma energy is 2.42 eV (3.0 along a, 2.2 along b and 2.0 along c). The plasmon is given for light polarised along a, where the crystal conducts best. That polarisation's ε₁ first rises through zero at 0.44 eV, but with an ε₂ of 14 that is too damped to count as a plasmon. The lowest zero that is sharp, or has little loss, is the plasmon at 12.03 eV.", "Up to 8 eV, the mean ε₂ of the transitions between bands has a local peak of 35 at 2.1 eV. For light polarised along a, the ε₂ of the transitions between bands is already over 1 at 0.3 eV, the lowest energy that is looked at, so no onset is given. A clear window, in which it stays under 1 just above the plasmon, is looked for only where the plasmon lies under 5 eV.", "At 633 nm, depending on the polarisation, it reflects 56% along a, 59% along b and 59% along c, a contrast of 3 points.", "The absorption of a small sphere of it in water has no strong, clear peak between 0.5 and 5 eV, but rises to 35 μm² per μm³ by 5 eV. The sphere's plasmon needs ε₁ near −3.5 and a small ε₂.", "From 3.57 eV to 3.78 eV, ε₁ is negative for one polarisation and positive for another, and that is the widest of several such stretches. But to count as hyperbolic it has to be larger in size than ε₂ in both, and no such range is 0.05 eV wide. Within that stretch it comes nearest at 3.67 eV, where ε is 1.5 + 26i along a, −1.5 + 25i along b and −1.3 + 28i along c."]}, "run_times": {"this_property": ["r²SCAN single point with independent-particle optics (8 atoms, 512 k-points, 130 bands, k·p interpolation between the k-points): 2.2 min on 4 vCPUs (AMD EPYC)."]}}